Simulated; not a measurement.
{"formula": "LaMg2MnN4", "space_group": "Pmn2_1", "property": "lattice thermal conductivity", "of": {"temperature_K": 600}, "method": {"name": "the phonons' Boltzmann equation by relaxation times, with three-phonon and isotope scattering but none by spins, and wave-like tunnelling between branches, on forces from r²SCAN", "program": "The DFT code and phono3py 4.13, with our own scripts for the force constants", "known_error": "In our tests near 300 K, some in PBEsol, crystals that were too anharmonic for this method or had imaginary modes came out at 0.3 to 4 times the measured value."}, "notes": ["The crystal is taken as perfectly ordered, and any mixing of its elements on one kind of site, as in a solid solution, would usually lower the conductivity, and greatly if their masses differ widely.", "The forces are those of the ferromagnetic state that was calculated, at 0 K. Heat that the spins carry is left out, and so is their scattering of phonons. That scattering would lower the lattice's part, above all where the spins are disordered. In our test at 300 K, MnF₂, MnO and MnTe, and NiO and Fe₂O₃ with a U, came out at 0.7 to 1.4 times their measured conductivities, but Cr₂O₃ at 3.4 times.", "An element's sites are numbered in the order in which the structure lists them.", "Wavevectors q are in the reciprocal axes of the conventional cell.", "The remaining notes are on the crystal's structure and ground state.", "r²SCAN can choose the wrong magnetic order, or give one to a crystal that really has none."], "caution": "Some of these results are doubtful; see the notes after them.", "values": {"conductivity_W_per_m_K": null}, "structure": {"cell": {"a": 7.055, "b": 5.747, "c": 5.432}, "sites": [["La", "2a", 0, 0.1443, 0], ["Mg", "4b", 0.2438, 0.3415, 0.4888], ["Mn", "2a", 0, 0.8069, 0.482], ["N", "2a", 0, 0.1206, 0.5231], ["N", "2a", 0, 0.7577, 0.1583], ["N", "4b", 0.2037, 0.6779, 0.6128]], "relaxed_in": "r²SCAN", "starting_structure": "a calculated one from the Alexandria database"}, "ground_state": {"method": "r²SCAN", "program": "dft", "energy_above_hull_meV_per_atom": 82, "magnetic_order": "ferromagnetic", "kind_of_order_is_decided_in_this_method": false}, "notes_on_the_results": {"notes": ["The conductivity isn't settled, since the fitted force constants give imaginary phonons, among them one of 11i cm⁻¹ at q = (0, 1/2, 0) (in the Brillouin zone of Pmn2_1), moving the atoms mostly along a, with 67% of its kinetic energy on La, 17% on N (12% on N3) and 13% on Mg, so the crystal may be unstable at 0 K in this method, though the error from the fit or the k-points can be as large in a soft mode.", "With the imaginary modes simply left out, phono3py gives 3.2 W/(m K) at 600 K, as a mean over directions, with principal values from 2.1 to 4.3. That is by relaxation times and tunnelling, and without four-phonon scattering. It may be far off, and counts as no value. In our test in DFT, five real crystals with modes of up to 110i cm⁻¹ came out at 0.3 to 1.9 times their measured conductivities.", "In its harmonic spectrum, by frozen waves, a mode at Γ or on the zone's boundary is too soft, beside the calculation's noise, to be sure of its frequency or that it's real.", "The remaining notes are on the crystal's structure and ground state.", "The magnetic order is undecided, since the lowest states are too close to rank with confidence.", "The gap depends on the order: in r²SCAN and on the same k-points, another state, with opposed spins and no net moment, has a gap that is 0.18 eV wider.", "Without a U, the gap in r²SCAN of a compound with moments on an open d shell can be several times too narrow."]}, "run_times": {"this_property": ["Drawing of randomly displaced supercells: 1 s on 4 vCPUs (AMD EPYC).", "r²SCAN single point, 90 runs (spin-polarised): from 9 s (48 atoms, 2×2×2 k-mesh) to 74 s (80 atoms, 18 k-points) on 16 vCPUs, summing to 41 min.", "PBEsol+U single point, 6 runs (16 atoms, spin-polarised): from 7 s (24 k-points, light settings) to 43 s (200 k-points) on 4 vCPUs (AMD EPYC), summing to 2.1 min.", "PBEsol+U search for the lowest filling of the orbitals, 2 runs (16 atoms, 18 k-points, spin-polarised, light settings): 9 to 12 s each on 4 vCPUs (AMD EPYC).", "PBEsol+U relaxation (16 atoms, 96 k-points, spin-polarised, 5 steps): 20 s on 16 vCPUs (AMD EPYC).", "PBEsol+U single point with band energies, 2 runs (16 atoms, 200 k-points, spin-polarised): 20 s (bands at 40 k-points) and 31 s (bands at 127 k-points) on 16 vCPUs.", "PBEsol+U DFPT permittivity and Born charges with their ground state (16 atoms, 200 k-points, further k-points of its own for the field's response, spin-polarised): 76 s on 16 vCPUs (AMD EPYC).", "phono3py, harmonic phonons, after a fit of force constants to given forces (16 atoms, 441 q-points): 75 s on 16 vCPUs (AMD EPYC).", "phono3py, phonon Boltzmann transport by relaxation times with three-phonon scattering, after a fit of force constants to given forces (16 atoms, 441 q-points): 2.2 min on 16 vCPUs (AMD EPYC).", "Together these used 13 vCPU-hours."]}}